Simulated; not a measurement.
{"formula": "Ba2Cu2Cd2S5", "space_group": "C2/m", "property": "elastic stiffness", "method": {"name": "r²SCAN, from the stresses under strains of about 1% with the atoms relaxed, at 0 K", "program": "dft", "known_error": "In our tests of r²SCAN on semiconductors and insulators without moments, the bulk modulus was typically 6% from the measured one (167 crystals), and the shear modulus 4%, mostly too high (57)."}, "notes": ["The constants are the independent ones, in Voigt's notation, with x along a and y in the plane of a and b.", "The first three moduli are a polycrystal's, as Hill's means of Reuss's and Voigt's bounds, and they give the sound speeds and the Debye temperature. The hydrostatic bulk modulus is a single crystal's, in the limit of zero pressure. The minimum conductivity is Cahill's estimate of what vibrations alone would carry in the same solid fully disordered, at high temperature, and isn't the crystal's.", "An elastically stable crystal can still have unstable vibrations.", "The remaining notes are on the crystal's structure and ground state.", "r²SCAN puts Cu's and Ag's filled d levels too high, so such a compound's gap is typically 0.6 to 1.1 eV too narrow, and can close."], "structure": {"cell": {"a": 14.717, "b": 4.102, "c": 9.204, "beta": 113.58}, "sites": [["Ba", "4i", 0.3298, 0, 0.8038], ["Cu", "4i", 0.3759, 0, 0.4533], ["Cd", "4i", 0.0503, 0, 0.7572], ["S", "2a", 0, 0, 0], ["S", "4i", 0.1285, 0, 0.4409], ["S", "4i", 0.3369, 0, 0.1852]], "relaxed_in": "r²SCAN", "starting_structure": "a calculated one from the Open Quantum Materials Database"}, "values": {"bulk_modulus_GPa": 49.5, "shear_modulus_GPa": 23.5, "young_modulus_GPa": 60.8, "poisson_ratio": 0.3, "elastically_stable": true, "elastic_constants_GPa": {"C11": 71.8, "C12": 39.6, "C13": 28.8, "C22": 121, "C23": 28.3, "C33": 73.5, "C44": 19.8, "C55": 16.7, "C66": 30.7, "C15": 3.8, "C25": 2.8, "C35": -3.5, "C46": 1.7}, "density_g_per_cm3": 5.13, "hydrostatic_bulk_modulus_GPa": 48.0, "bulk_modulus_bounds_GPa": [48.0, 51.1], "shear_modulus_bounds_GPa": [22.2, 24.7], "universal_anisotropy_index": 0.63, "bulk_over_shear_modulus": 2.11, "young_moduli_along_x_y_z_GPa": [52.1, 96.4, 58.8], "linear_compressibilities_along_x_y_z_per_TPa": [8.5, 3.41, 8.93], "longitudinal_sound_speed_km_per_s": 3.97, "transverse_sound_speed_km_per_s": 2.14, "mean_sound_speed_km_per_s": 2.39, "debye_temperature_K": 249, "minimum_lattice_thermal_conductivity_W_per_m_K": 0.56}, "ground_state": {"method": "r²SCAN", "program": "dft", "energy_above_hull_meV_per_atom": 9, "magnetic_order": "none"}, "run_times": {"this_property": ["r²SCAN relaxation in a fixed cell for the elastic constants, 9 runs (11 atoms, 96 k-points): from 11 s (2 steps) to 21 s (5 steps) on 16 vCPUs (AMD EPYC), summing to 2.5 min."]}}